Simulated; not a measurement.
{"formula": "Pd5Au6", "space_group": "Cmmm", "property": "orbital make-up of the electronic states", "method": {"name": "r²SCAN, with Löwdin's projections of the states", "program": "our DFT code", "known_error": "In our tests on 61 crystals, our DFT code and VASP agreed within 0.05 eV on a centre and 1 point on a share nine times in ten, but another choice of orbitals often changes a share by 10 to 60% of itself, and typically moves a centre by 0.1 eV, or by 0.3 for an early metal's d and 0.7 for a metal's p."}, "notes": ["Our DFT code projects the states on free atoms' orbitals, made orthogonal by Löwdin's method, and our own script averages over energy, so counts and shares are approximate.", "A shell's centre is the mean energy of the middle 80% of its filled states, over all its element's atoms, and its marks are the means around their 10% and 90% points. Its count includes its share of the bonds, so a formally empty shell has one too.", "Energies are from the Fermi level, and states are counted down to −12 eV. A shell may have gaps between its marks, so its centre is a mean and needn't be a level. Weight in a distant band can pull a mark far out, and the centre too.", "Densities of states are of both spins, and are converged to about 5%, except beside narrow peaks and in dips. Those at the Fermi level are averaged over about 0.1 eV, so beside a steep edge they take in its tail.", "The rest of the states lies in shells that aren't named, such as most elements' outer s, or in no orbital, as between the atoms. Most metals' empty p shells aren't projected on, so their neighbours' counts and shares take in part of that weight.", "These states are calculated without spin–orbit coupling, which would split Au 5d."], "values": {"filled_shells": {"Pd 4d": {"electrons_per_atom": 9.4, "centre_eV": -2.04, "lower_mark_eV": -4.8, "upper_mark_eV": -0.6}, "Au 5d": {"electrons_per_atom": 9.7, "centre_eV": -3.58, "lower_mark_eV": -5.2, "upper_mark_eV": -1.2}}, "states_at_the_fermi_level_per_eV_per_atom": 0.55, "mean_states_per_eV_per_atom_in_ranges_from_the_fermi_level": {"−1.5 to 0 eV": 1.88, "−0.3 to 0 eV": 0.81, "0 to 0.3 eV": 0.33, "0 to 1.5 eV": 0.26}, "shares_at_the_fermi_level_percent": {"Pd 4d": 56, "Au 5d": 27, "the rest": 17}, "states_at_the_fermi_level_per_eV_per_atom_of_its_element": {"Pd 4d": 0.67, "Au 5d": 0.27}}, "structure": {"cell": {"a": 4.474, "b": 13.413, "c": 6.298}, "sites": [["Pd", "2a", 0, 0, 0], ["Pd", "4i", 0, 0.3327, 0], ["Pd", "4j", 0, 0.3286, 0.5], ["Au", "4l", 0, 0.5, 0.2663], ["Au", "8n", 0, 0.159, 0.2576]], "relaxed_in": "r²SCAN", "starting_structure": "a calculated one from the Alexandria database"}, "ground_state": {"method": "r²SCAN", "program": "our DFT code", "energy_above_hull_meV_per_atom": 97, "magnetic_order": "none"}, "notes_on_the_results": {"notes": ["Within 1.5 eV of the Fermi level the density of states, per eV and atom and averaged over about 0.1 eV, is highest (2.70) at −1.30 eV. It stays above half of that from −2.08 to −0.38 eV, which reaches beyond those 1.5 eV. Within 1.5 eV of the Fermi level it is lowest (0.21) at +1.15 eV."]}, "run_times": {"this_property": ["Our DFT code, r²SCAN single point with density of states (11 atoms, 486 k-points, 2,816-point k-mesh for the density of states): 1.7 min on 16 vCPUs (Intel Xeon)."]}}